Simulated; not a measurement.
{"formula": "K4UO5", "space_group": "P-1", "property": "infrared spectrum", "method": {"name": "r²SCAN, from the harmonic vibrations at Γ and the Born charges", "program": "dft", "known_error": "In our tests of r²SCAN on 200 measured infrared and Raman lines of 41 crystals, half of the frequencies were within 1.6% and nine in ten within 7%, soft ones worst, but no intensity was compared with a measurement."}, "notes": ["By symmetry, the optical modes are 27Ag, seen in Raman spectra alone; and 30Au, seen in infrared spectra alone.", "Only a few kinds of bond are examined in naming a mode's motion, so it may also stretch others.", "The lines are at their harmonic, transverse frequencies, and a negative one is imaginary. Stability away from Γ wasn't calculated. Intensities are areas, averaged over directions and for a mole of the formula as it's written. A relative one has the largest as 100, and is null where symmetry forbids the line. Only the main shares of the kinetic energy are given.", "In our test on UO₂F₂, two programs' U–O stretches differed by 5 to 7%.", "The values leave out spin–orbit coupling.", "The remaining notes are on the crystal's structure and ground state.", "Where empty 5f levels set the gap, that in r²SCAN can be far narrower than a hybrid functional's, and we haven't tested it against measurement.", "With spin–orbit coupling a gap in r²SCAN is usually too narrow, so it needn't be nearer the real one than the gap without."], "caution": "Some of these results are doubtful; see the notes after them.", "structure": {"cell": {"a": 6.451, "b": 6.474, "c": 9.714, "alpha": 108.86, "beta": 101.41, "gamma": 102.36}, "sites": [["K", "1a", 0, 0, 0], ["K", "1f", 0.5, 0, 0.5], ["K", "2i", 0.0008, 0.1979, 0.4031], ["K", "2i", 0.4813, 0.1963, 0.9034], ["K", "2i", 0.4963, 0.6113, 0.6973], ["U", "2i", 0.0055, 0.5949, 0.1963], ["O", "2i", 0.1814, 0.4305, 0.0352], ["O", "2i", 0.198, 0.2554, 0.6931], ["O", "2i", 0.1984, 0.716, 0.8415], ["O", "2i", 0.2068, 0.9077, 0.2362], ["O", "2i", 0.2113, 0.592, 0.3896]], "relaxed_in": "r²SCAN", "starting_structure": "a calculated one from the Materials Project"}, "values": {"infrared_active_lines": 30, "strongest_line_cm-1": 527, "its_intensity_km_per_mol": 1318, "total_intensity_km_per_mol": 5034, "highest_polar_longitudinal_frequency_cm-1": 664, "lines": [{"frequency_cm-1": -10, "symmetry": "Au", "relative_intensity": 3, "raman_active": false, "kinetic_energy": "K 92%"}, {"frequency_cm-1": 58, "symmetry": "Au", "relative_intensity": 5, "raman_active": false, "kinetic_energy": "K 86%"}, {"frequency_cm-1": 59, "symmetry": "Ag", "relative_intensity": null, "raman_active": true, "kinetic_energy": "K 53%, U 37%"}, {"frequency_cm-1": 82, "symmetry": "Ag", "relative_intensity": null, "raman_active": true, "kinetic_energy": "U 56%, K 27%, O 17%", "motion": "turns U₂O₁₀ groups"}, {"frequency_cm-1": 96, "symmetry": "Ag", "relative_intensity": null, "raman_active": true, "kinetic_energy": "K 71%, U 23%"}, {"frequency_cm-1": 96, "symmetry": "Au", "relative_intensity": 0, "raman_active": false, "kinetic_energy": "K 84%"}, {"frequency_cm-1": 101, "symmetry": "Au", "relative_intensity": 2, "raman_active": false, "kinetic_energy": "K 90%"}, {"frequency_cm-1": 108, "symmetry": "Au", "relative_intensity": 2, "raman_active": false, "kinetic_energy": "K 91%"}, {"frequency_cm-1": 113, "symmetry": "Ag", "relative_intensity": null, "raman_active": true, "kinetic_energy": "K 85%"}, {"frequency_cm-1": 117, "symmetry": "Ag", "relative_intensity": null, "raman_active": true, "kinetic_energy": "K 88%"}, {"frequency_cm-1": 127, "symmetry": "Au", "relative_intensity": 1, "raman_active": false, "kinetic_energy": "K 82%"}, {"frequency_cm-1": 130, "symmetry": "Ag", "relative_intensity": null, "raman_active": true, "kinetic_energy": "K 85%"}, {"frequency_cm-1": 131, "symmetry": "Au", "relative_intensity": 0, "raman_active": false, "kinetic_energy": "K 89%"}, {"frequency_cm-1": 140, "symmetry": "Ag", "relative_intensity": null, "raman_active": true, "kinetic_energy": "K 79%, U 17%"}, {"frequency_cm-1": 141, "symmetry": "Au", "relative_intensity": 0, "raman_active": false, "kinetic_energy": "K 92%"}, {"frequency_cm-1": 147, "symmetry": "Au", "relative_intensity": 1, "raman_active": false, "kinetic_energy": "K 93%"}, {"frequency_cm-1": 150, "symmetry": "Ag", "relative_intensity": null, "raman_active": true, "kinetic_energy": "K 50%, U 33%, O 17%"}, {"frequency_cm-1": 154, "symmetry": "Au", "relative_intensity": 2, "raman_active": false, "kinetic_energy": "K 92%"}, {"frequency_cm-1": 160, "symmetry": "Ag", "relative_intensity": null, "raman_active": true, "kinetic_energy": "K 96%"}, {"frequency_cm-1": 163, "symmetry": "Au", "relative_intensity": 2, "raman_active": false, "kinetic_energy": "K 90%"}, {"frequency_cm-1": 166, "symmetry": "Ag", "relative_intensity": null, "raman_active": true, "kinetic_energy": "K 74%, U 19%"}, {"frequency_cm-1": 167, "symmetry": "Au", "relative_intensity": 0, "raman_active": false, "kinetic_energy": "K 89%"}, {"frequency_cm-1": 182, "symmetry": "Ag", "relative_intensity": null, "raman_active": true, "kinetic_energy": "K 63%, U 22%"}, {"frequency_cm-1": 186, "symmetry": "Ag", "relative_intensity": null, "raman_active": true, "kinetic_energy": "K 84%"}, {"frequency_cm-1": 186, "symmetry": "Au", "relative_intensity": 10, "raman_active": false, "kinetic_energy": "K 89%"}, {"frequency_cm-1": 205, "symmetry": "Au", "relative_intensity": 8, "raman_active": false, "kinetic_energy": "K 85%"}, {"frequency_cm-1": 209, "symmetry": "Au", "relative_intensity": 10, "raman_active": false, "kinetic_energy": "K 79%"}, {"frequency_cm-1": 218, "symmetry": "Ag", "relative_intensity": null, "raman_active": true, "kinetic_energy": "O 92%", "motion": "turns U₂O₁₀ groups"}, {"frequency_cm-1": 220, "symmetry": "Ag", "relative_intensity": null, "raman_active": true, "kinetic_energy": "O 86%"}, {"frequency_cm-1": 224, "symmetry": "Au", "relative_intensity": 1, "raman_active": false, "kinetic_energy": "O 85%", "motion": "bends U₂O₁₀ groups"}, {"frequency_cm-1": 234, "symmetry": "Au", "relative_intensity": 4, "raman_active": false, "kinetic_energy": "O 78%, K 22%", "motion": "bends U₂O₁₀ groups"}, {"frequency_cm-1": 241, "symmetry": "Au", "relative_intensity": 1, "raman_active": false, "kinetic_energy": "O 83%, K 17%", "motion": "bends U₂O₁₀ groups"}, {"frequency_cm-1": 243, "symmetry": "Ag", "relative_intensity": null, "raman_active": true, "kinetic_energy": "O 90%", "motion": "bends U₂O₁₀ groups"}, {"frequency_cm-1": 251, "symmetry": "Ag", "relative_intensity": null, "raman_active": true, "kinetic_energy": "O 95%", "motion": "bends U₂O₁₀ groups"}, {"frequency_cm-1": 269, "symmetry": "Au", "relative_intensity": 8, "raman_active": false, "kinetic_energy": "O 94%", "motion": "bends U₂O₁₀ groups"}, {"frequency_cm-1": 270, "symmetry": "Ag", "relative_intensity": null, "raman_active": true, "kinetic_energy": "O 94%", "motion": "bends U₂O₁₀ groups"}, {"frequency_cm-1": 286, "symmetry": "Au", "relative_intensity": 11, "raman_active": false, "kinetic_energy": "O 94%", "motion": "bends U₂O₁₀ groups"}, {"frequency_cm-1": 296, "symmetry": "Ag", "relative_intensity": null, "raman_active": true, "kinetic_energy": "O 93%", "motion": "bends U₂O₁₀ groups"}, {"frequency_cm-1": 300, "symmetry": "Au", "relative_intensity": 27, "raman_active": false, "kinetic_energy": "O 87%", "motion": "bends U₂O₁₀ groups"}, {"frequency_cm-1": 307, "symmetry": "Ag", "relative_intensity": null, "raman_active": true, "kinetic_energy": "O 98%", "motion": "bends U₂O₁₀ groups"}, {"frequency_cm-1": 327, "symmetry": "Au", "relative_intensity": 11, "raman_active": false, "kinetic_energy": "O 93%", "motion": "bends U₂O₁₀ groups"}, {"frequency_cm-1": 332, "symmetry": "Ag", "relative_intensity": null, "raman_active": true, "kinetic_energy": "O 94%", "motion": "bends U₂O₁₀ groups"}, {"frequency_cm-1": 333, "symmetry": "Au", "relative_intensity": 5, "raman_active": false, "kinetic_energy": "O 96%", "motion": "bends U₂O₁₀ groups"}, {"frequency_cm-1": 344, "symmetry": "Ag", "relative_intensity": null, "raman_active": true, "kinetic_energy": "O 97%", "motion": "bends U₂O₁₀ groups"}, {"frequency_cm-1": 344, "symmetry": "Au", "relative_intensity": 2, "raman_active": false, "kinetic_energy": "O 98%", "motion": "bends U₂O₁₀ groups"}, {"frequency_cm-1": 358, "symmetry": "Au", "relative_intensity": 9, "raman_active": false, "kinetic_energy": "O 93%", "motion": "stretches U–O"}, {"frequency_cm-1": 365, "symmetry": "Ag", "relative_intensity": null, "raman_active": true, "kinetic_energy": "O 100%", "motion": "bends U₂O₁₀ groups"}, {"frequency_cm-1": 388, "symmetry": "Au", "relative_intensity": 29, "raman_active": false, "kinetic_energy": "O 91%", "motion": "stretches U–O"}, {"frequency_cm-1": 411, "symmetry": "Ag", "relative_intensity": null, "raman_active": true, "kinetic_energy": "O 99%", "motion": "stretches U–O"}, {"frequency_cm-1": 439, "symmetry": "Au", "relative_intensity": 52, "raman_active": false, "kinetic_energy": "O 93%", "motion": "stretches U–O antisymmetrically"}, {"frequency_cm-1": 461, "symmetry": "Ag", "relative_intensity": null, "raman_active": true, "kinetic_energy": "O 91%", "motion": "stretches U–O antisymmetrically"}, {"frequency_cm-1": 468, "symmetry": "Au", "relative_intensity": 68, "raman_active": false, "kinetic_energy": "O 90%", "motion": "stretches U–O antisymmetrically"}, {"frequency_cm-1": 477, "symmetry": "Ag", "relative_intensity": null, "raman_active": true, "kinetic_energy": "O 91%", "motion": "stretches U–O"}, {"frequency_cm-1": 527, "symmetry": "Au", "relative_intensity": 100, "raman_active": false, "kinetic_energy": "O 85%", "motion": "stretches U–O antisymmetrically"}, {"frequency_cm-1": 530, "symmetry": "Ag", "relative_intensity": null, "raman_active": true, "kinetic_energy": "O 87%", "motion": "stretches U–O antisymmetrically"}, {"frequency_cm-1": 655, "symmetry": "Au", "relative_intensity": 5, "raman_active": false, "kinetic_energy": "O 100%", "motion": "stretches U–O"}, {"frequency_cm-1": 671, "symmetry": "Ag", "relative_intensity": null, "raman_active": true, "kinetic_energy": "O 98%", "motion": "stretches U–O symmetrically"}]}, "ground_state": {"method": "r²SCAN", "program": "dft", "energy_above_hull_meV_per_atom": 0, "magnetic_order": "none"}, "notes_on_the_results": {"notes": ["The Born charges, as means over directions and each element's atoms, are 1.20 for K, 4.86 for U and −1.93 for O. A line's dipole needn't follow from the mean Born charges, since their principal values run from 0.77 to 1.81 for K and from −3.52 to −0.98 for O.", "The lowest vibration at Γ, at 10i cm⁻¹, is too near zero to tell whether the crystal would distort.", "The remaining notes are on the crystal's structure and ground state.", "Learned potentials relaxed some other structures of this formula and put them higher, and DFT didn't calculate them, so one may still be lower."]}, "run_times": {"this_property": ["r²SCAN DFPT Γ-point phonons, permittivity and Born charges with their ground state (20 atoms, 60 k-points, 96-point k-mesh for the field's response in a reduced basis): 51 min on 16 vCPUs (Intel Xeon)."]}}